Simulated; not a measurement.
{"formula": "Sr3SiAs4", "space_group": "Pnma", "property": "electric field gradients and quadrupole couplings", "method": {"name": "r²SCAN+rVV10", "program": "dft", "known_error": "In our tests on 74 crystals, 83 quadrupole couplings of various elements lay typically 10% from the measured ones, and within 25% four times in five, though small ones can be far off."}, "notes": ["The gradients are for atoms at rest. Vzz is the tensor's principal value of largest size. A coupling is the size of eQVzz/h, for the isotope's tabulated quadrupole moment Q (Stone, IAEA, INDC(NDS)-0833, 2021). A site's number counts its element's sites in the structure's order.", "The remaining notes are on the crystal's structure and ground state.", "The gap in r²SCAN+rVV10 is typically 20 to 30% too narrow, by our tests."], "caution": "Some of these results are doubtful; see the notes after them.", "values": {"sites": {"Sr1": {"Vzz_1e21_V_per_m2": -4.44, "asymmetry": 0.49, "isotope": "87Sr", "quadrupole_coupling_size_MHz": 32.7, "highest_NQR_line_MHz": 5.35}, "Sr2": {"Vzz_1e21_V_per_m2": 6.98, "asymmetry": 0.33, "isotope": "87Sr", "quadrupole_coupling_size_MHz": 51.5, "highest_NQR_line_MHz": 8.5}, "Si": {"Vzz_1e21_V_per_m2": -2.17, "asymmetry": 0.42}, "As1": {"Vzz_1e21_V_per_m2": 13.6, "asymmetry": 0.57, "Vzz_axis": "towards a neighbouring Si", "isotope": "75As", "quadrupole_coupling_size_MHz": 102, "highest_NQR_line_MHz": 53.6}, "As2": {"Vzz_1e21_V_per_m2": 16.5, "asymmetry": 0.15, "Vzz_axis": "towards a neighbouring Si", "isotope": "75As", "quadrupole_coupling_size_MHz": 124, "highest_NQR_line_MHz": 62.1}, "As3": {"Vzz_1e21_V_per_m2": 22.8, "asymmetry": 0.81, "Vzz_axis": "at 45° to its shortest bond (to Si)", "isotope": "75As", "quadrupole_coupling_size_MHz": 171, "highest_NQR_line_MHz": 94.6}}}, "structure": {"cell": {"a": 8.306, "b": 10.543, "c": 9.707}, "sites": [["Sr", "4c", 0.1606, 0.25, 0.0867], ["Sr", "8d", 0.0362, 0.5502, 0.3115], ["Si", "4c", 0.2673, 0.25, 0.5496], ["As", "4c", 0.0407, 0.25, 0.4048], ["As", "4c", 0.2055, 0.25, 0.7784], ["As", "8d", 0.1367, 0.5472, 0.9642]], "relaxed_in": "r²SCAN+rVV10", "starting_structure": "a calculated one from the Alexandria database"}, "ground_state": {"method": "r²SCAN+rVV10", "program": "dft", "energy_above_hull_meV_per_atom": 47, "magnetic_order": "none"}, "notes_on_the_results": {"notes": ["By Löwdin's projections, As1's p orbital along the axis of Vzz holds 1.10 electrons, and the two across it 1.42 each on average; As2's p orbital along the axis of Vzz holds 1.11 electrons, and the two across it 1.41 each on average; As3's p orbital along the axis of Vzz holds 0.95 electrons, and the two across it 1.34 each on average. These counts move charge from anions to cations, so they compare only between sites with like neighbours, and to about 0.03 electron. In our tests such counts followed large changes of a gradient, but not always those of about 10%.", "Where the asymmetry is near 1, Vzz's sign and axis say little."]}, "run_times": {"this_property": ["r²SCAN+rVV10 single point with electric field gradients (32 atoms, 54 k-points): 29 s on 16 vCPUs (Intel Xeon).", "r²SCAN+rVV10 single point (32 atoms, 54 k-points): 51 s on 16 vCPUs (Intel Xeon).", "Together these used 21 vCPU-minutes."]}}